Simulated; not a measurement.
{"formula": "Co0.5Fe1.5MnAl", "space_group": "Fm-3m", "property": "random alloy", "of": {"alloy": "(Co1-xFex)2MnAl", "x": 0.75}, "method": {"name": "r²SCAN on a special quasirandom cell of 64 atoms, at 0 K and without the entropy of mixing", "program": "The DFT code, and icet 4.0 for the arrangement", "known_error": "We have no test on such alloys, and in our tests on eight alloys of two metals, the mixing energy missed the measured or fitted one by 17 meV per atom on average, and by 48 in Cu–Au."}, "notes": ["Those differ slightly, which adds to the error of any difference between the runs, and can by itself fail a check.", "In our tests on metals, r²SCAN made strong magnets' moments 14% too large on average, and gave moments to many that have no magnetic order, which can also shift a mixing energy.", "The distances are means over each shared site's 8 nearest atoms in the structure that is given, and leave out any bond that the cell has formed since.", "r²SCAN puts the magnetic metals Cr, Fe and Co too low in energy beside many of their compounds, so one that has been made can seem unstable, most of all where that element is among its competing phases. In our tests, the formation energies of CoSb, Co₂P, Zr₂Co, HfCo₂, FeGe, FeSi and Cr₃Si lay about 0.1 to 0.2 eV per atom above measured ones, but those of Pt's alloys with Cr or Fe (CrPt₃, FePt, FePt₃ and Fe₃Pt) lay about as far below."], "caution": "Some of these results are doubtful; see the notes after them.", "values": {"mixing_energy_meV_per_atom": 24.8, "interaction_parameter_eV_per_shared_site": 0.264, "formation_energy_eV_per_atom": -0.14, "net_spin_moment_μB_per_atom": 1.84, "mean_sizes_of_spin_moments_in_atomic_spheres_μB": {"Co": 1.28, "Fe": 2.6, "Mn": 3.18, "Al": 0.13}, "density_g_per_cm3": 6.5, "volume_Å3_per_atom": 12.47, "volume_above_vegards_law_percent": 1.7, "mean_lengths_of_the_given_structures_bonds_Å": {"Co–Mn": 2.49, "Co–Al": 2.49, "Fe–Mn": 2.58, "Fe–Al": 2.58}}, "structure": {"cell": {"a": 5.872}, "sites": [[{"Co": 0.25, "Fe": 0.75}, "8c", 0.25, 0.25, 0.25], ["Mn", "4a", 0, 0, 0], ["Al", "4b", 0.5, 0.5, 0.5]], "relaxed_in": "r²SCAN", "starting_structure": "one between the relaxed Co2MnAl and Fe2MnAl, both begun in the structure of Co2MnAl, which is a calculated one from the Materials Project"}, "ground_state": {"method": "r²SCAN", "program": "dft", "energy_above_hull_meV_per_atom": 112}, "notes_on_the_results": {"notes": ["The cell didn't keep the structure that is given, since it was strained by 9%, so its values are those of a distorted form.", "Fe2MnAl relaxes far from this structure, into space group I4/mmm, and the mixing energy and Vegard's law are taken from that form.", "Among measured and predicted phases the hull is of Fe3Al (R-3m) and Mn2CoAl (Fm-3m), and lies 87 meV per atom below those end members.", "The mixing energy takes the end members on the cell's own k-points, and would be 24.8 meV per atom with them on their usual meshes. In our tests on small cells of metals, the k-points left errors of up to 4 meV per atom in the mixing energy.", "The cell's spins were started in the ferromagnetic order that was found for Co2MnAl. Another cell, which was started in Fe2MnAl's order, gave a mixing energy of 54.9 meV per atom, at x = 0.75. No other start was tried, so a lower state may exist, and a real alloy's spins may be disordered. The mixing energy is taken from each end member's own lowest state, which for Fe2MnAl is antiferromagnetic.", "On the final k-points the cell is left under a pressure of 0.2 GPa, so its volume is slightly too small.", "The structure is the supercell's average, in Co2MnAl's symmetry, and the atoms lie up to 0.42 Å from its sites. A learned potential took the relaxation's first steps, and DFT finished it.", "The formation energy is relative to ferromagnetic fcc Co (lower in r²SCAN than its usual form), ferromagnetic bcc Fe, antiferromagnetic δ-Mn (lower in r²SCAN than its usual form) and fcc Al."]}, "run_times": {"this_property": ["r²SCAN single point, 8 runs: from 4 s (4 atoms, 6×6×6 k-mesh, spin-polarised) to 14 s (8 atoms, 864 k-points, spin-polarised) on 4 vCPUs (AMD EPYC), summing to 64 s.", "r²SCAN single point, 2 runs (16 atoms, spin-polarised): 10 s (256 k-points, light settings) and 14 s (490 k-points) on 16 vCPUs (AMD EPYC).", "r²SCAN relaxation (4 atoms, 1,024 k-points, spin-polarised, 5 steps): 9 s on 4 vCPUs (AMD EPYC).", "r²SCAN relaxation, 5 runs (spin-polarised): from 7 s (8 atoms, 500 k-points, 6 steps) to 14 s (16 atoms, 210 k-points, 6 steps) on 16 vCPUs (AMD EPYC), summing to 50 s.", "r²SCAN single point, 6 runs (spin-polarised, light settings): from 12 s (4 atoms, 1,024 k-points) to 1.7 min (8 atoms, 512 k-points) on 4 vCPUs (AMD EPYC), summing to 3.2 min.", "r²SCAN single point with band energies, 2 runs (4 atoms, 17×17×17 k-mesh, spin-polarised): 11 s (bands at 5 k-points) and 14 s (bands at 145 k-points) on 4 vCPUs (AMD EPYC).", "The learned potential PET-OMat, first guess at the structure, which DFT may not use (4 atoms): 8 s on 4 vCPUs (AMD EPYC).", "r²SCAN single point, 20 runs: from 4 s (4 atoms, 9×9×9 k-mesh, spin-polarised, light settings) to 30 s (8 atoms, 968 k-points, spin-polarised) on 4 vCPUs, summing to 3.9 min.", "r²SCAN single point, 2 runs (64 atoms, 5×5×5 k-mesh, spin-polarised): 7.2 to 8.0 min each on 16 vCPUs (AMD EPYC).", "r²SCAN relaxation, 2 runs (4 atoms, spin-polarised): 12 s (9×9×9 k-mesh, 6 steps) and 14 s (1,024 k-points, 7 steps) on 4 vCPUs (AMD EPYC).", "r²SCAN relaxation, 8 runs (spin-polarised): from 8 s (4 atoms, 16×16×16 k-mesh, 5 steps) to 13 min (64 atoms, 4×4×4 k-mesh, 7 steps) on 16 vCPUs (AMD EPYC), summing to 22 min.", "r²SCAN single point with band energies (8 atoms, 968 k-points, bands at 205 k-points, spin-polarised): 19 s on 16 vCPUs (Intel Xeon).", "The learned potential PET-OMat, relaxations of the shaken end members, with the choice of their supercell, 2 runs (64 atoms): 17 to 19 s each on 4 vCPUs (AMD EPYC).", "icet and the learned potential PET-OMat, search for a special quasirandom structure, and its relaxation to start DFT from, 2 runs (64 atoms): 61 to 64 s each on 4 vCPUs (AMD EPYC).", "r²SCAN relaxation, unconverged, 3 runs (64 atoms, 4×4×4 k-mesh, spin-polarised): from 11 min (7 steps) to 13 min (6 steps) on 16 vCPUs (AMD EPYC), summing to 35 min.", "Together these used 21 vCPU-hours.", "Its runs, timed or not, include those on its pure end members."]}}